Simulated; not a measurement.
{"material": "amorphous Ti₀.₇Al₀.₃O₁.₈₅ on InGaP₂", "family": "amorphous insulators on silicon, germanium and other cubic channels", "design": {"channel": "InGaP2", "host": "Ti", "guest": "Al", "share": 0.3, "nitrogen": 0}, "what": "one periodic stack of amorphous Ti₀.₇Al₀.₃O₁.₈₅ and InGaP₂(001), with two interfaces", "formula": "Al14Ga24In24Ti33O99P40", "method": "A stack is periodic, with two abrupt interfaces on InGaP₂(001), and has no native oxide, interlayer, hydrogen or fixed charge. Both of the channel's faces end in Ga and In. The insulator has just enough extra anions to take the electrons of the faces' cut bonds. The channel is an unstrained, ordered cell of eight atoms, and not a random alloy. The insulator was melted and quenched between the faces by the learned potential PET-MAD, with every mass set to 25 u, under restraints that keep the channel whole, its back bonds free of anions, the anions apart and the film unpolarised. Then r²SCAN relaxed it for up to about eight steps at one k-point, with the channel's inner planes held, and lined up the two sides by the potentials at their atoms. The insulator's edges are medians over 6 cells of the glass alone, which PET-MAD quenched and r²SCAN relaxed. They are from PBE0 with 1/ε∞ of exact exchange, in one snapshot of PET-MAD's zero-point and 300 K vibrations. The channel's edges are HSE06's at r²SCAN's lattice, with the valence edge raised as spin–orbit coupling raises r²SCAN's. The code is our DFT code, but for the channel's lattice and spin–orbit shift and the glass's ε∞, which are VASP's.", "check_against_measurements": {"summary": "This method failed its check, against internal photoemission from one group on 12 channels and photoemission from seven groups on silicon. Between channels, a change in the insulator's conduction edge over the channel's valence edge was 0.68 eV off (root mean square), where 0.5 was allowed and predicting no change gives 0.70. A change of insulator was 0.69 eV off for electrons, against 0.64, and 0.87 for holes, against 0.92. Without silica, both were about twice as far off as predicting no change. Against internal photoemission, the conduction edges of insulators other than silica lay 0.5 eV too low on silicon, on average, and 0.5 eV too high on germanium. Barriers for holes were 0.7 eV too high on average, and Al₂O₃'s and HfO₂'s on silicon 0.9 to 2.3 eV too high. Nine of the alloy channels weren't compared, SiGe among them. The channel's gap, which the barrier for electrons subtracts, is unchecked, as are the density, the permittivity and the bonds.", "properties": {}}, "caveats": ["The potential feels no long-range field, and it sets where the ions near the interface end up, and so the interface's dipole. Melting eight pairs again in r²SCAN moved their mean barriers by up to 0.7 eV, and the standard errors leave that out.", "A stack has a gap if r²SCAN gives it over 0.3 eV at its one k-point. The others are averaged in, and the mean is unsound if they are the majority.", "By our own rule, a cell is partly crystallised if its cations' strongest Bragg peak is over half a perfect crystal's. Glassy ones have 0.15 to 0.4 of it, and some lie between.", "The hybrid's gaps of these glasses can miss those of real films by about 2 eV either way. Silica's is 9.9 eV against a measured 8.9 (Afanas'ev and Stesmans, 2000)."], "this_stack": {"electron_barrier_ev": 0.868, "hole_barrier_ev": 2.682, "r2scan_gap_at_one_k_point_ev": 1.703}, "mean_of_all_stacks": {"electron_barrier_ev": 0.91, "hole_barrier_ev": 2.639, "percent_with_a_gap": 100.0}, "partly_crystallised": false, "strongest_bragg_peak_of_the_cations": 0.198, "mean_atom_of_the_channel_faces": {"bonds_to_insulator_anions": 2.312, "bonds_to_insulator_cations": 0.25, "bonds_along_the_face": 0.0, "share_with_under_four_bonds": 0.0}, "largest_force_left_ev_angstrom": 0.073, "quench_ps": 13.8, "structure_from_learned_potential": {"lattice_angstrom": [[11.355, 0.0, 0.0], [0.0, 11.355, 0.0], [0.0, 0.0, 30.907]], "sites_fractional": [["Ga", 0.9852, 0.9931, 0.4515], ["In", 0.2596, 0.264, 0.4486], ["Ga", 0.9748, 0.5009, 0.4613], ["In", 0.258, 0.7552, 0.4625], ["Ga", 0.5273, 0.0209, 0.4544], ["In", 0.7562, 0.2553, 0.4573], ["Ga", 0.4924, 0.4713, 0.4583], ["In", 0.7569, 0.7762, 0.4641], ["P", 0.1086, 0.3878, 0.4139], ["P", 0.3875, 0.1207, 0.4106], ["P", 0.1173, 0.8682, 0.4142], ["P", 0.3943, 0.6284, 0.4169], ["P", 0.6178, 0.3716, 0.4105], ["P", 0.8889, 0.1317, 0.4098], ["P", 0.6192, 0.8769, 0.4114], ["P", 0.8776, 0.6339, 0.4142], ["Ga", 0.0046, 0.2561, 0.3666], ["In", 0.2482, 0.9961, 0.3669], ["Ga", 0.999, 0.7462, 0.3675], ["In", 0.2546, 0.5082, 0.3689], ["Ga", 0.5018, 0.2488, 0.3661], ["In", 0.7519, 0.0031, 0.3662], ["Ga", 0.5024, 0.75, 0.3679], ["In", 0.7511, 0.5039, 0.3675], ["P", 0.1144, 0.125, 0.3215], ["P", 0.3856, 0.375, 0.3215], ["P", 0.1144, 0.625, 0.3215], ["P", 0.3856, 0.875, 0.3215], ["P", 0.6144, 0.125, 0.3215], ["P", 0.8856, 0.375, 0.3215], ["P", 0.6144, 0.625, 0.3215], ["P", 0.8856, 0.875, 0.3215], ["Ga", 0.0, 0.0, 0.2755], ["In", 0.25, 0.25, 0.2755], ["Ga", 0.0, 0.5, 0.2755], ["In", 0.25, 0.75, 0.2755], ["Ga", 0.5, 0.0, 0.2755], ["In", 0.75, 0.25, 0.2755], ["Ga", 0.5, 0.5, 0.2755], ["In", 0.75, 0.75, 0.2755], ["P", 0.1144, 0.375, 0.2296], ["P", 0.3856, 0.125, 0.2296], ["P", 0.1144, 0.875, 0.2296], ["P", 0.3856, 0.625, 0.2296], ["P", 0.6144, 0.375, 0.2296], ["P", 0.8856, 0.125, 0.2296], ["P", 0.6144, 0.875, 0.2296], ["P", 0.8856, 0.625, 0.2296], ["Ga", 0.0, 0.25, 0.1837], ["In", 0.25, 0.0, 0.1837], ["Ga", 0.0, 0.75, 0.1837], ["In", 0.25, 0.5, 0.1837], ["Ga", 0.5, 0.25, 0.1837], ["In", 0.75, 0.0, 0.1837], ["Ga", 0.5, 0.75, 0.1837], ["In", 0.75, 0.5, 0.1837], ["P", 0.1144, 0.125, 0.1378], ["P", 0.3856, 0.375, 0.1378], ["P", 0.1144, 0.625, 0.1378], ["P", 0.3856, 0.875, 0.1378], ["P", 0.6144, 0.125, 0.1378], ["P", 0.8856, 0.375, 0.1378], ["P", 0.6144, 0.625, 0.1378], ["P", 0.8856, 0.875, 0.1378], ["Ga", 0.0018, 0.0001, 0.0942], ["In", 0.249, 0.2496, 0.0905], ["Ga", 0.9947, 0.5008, 0.0914], ["In", 0.2478, 0.7523, 0.0931], ["Ga", 0.5051, 0.9976, 0.0921], ["In", 0.7488, 0.2517, 0.0897], ["Ga", 0.4999, 0.4995, 0.0948], ["In", 0.7504, 0.7476, 0.0893], ["P", 0.1102, 0.382, 0.0449], ["P", 0.3838, 0.1117, 0.0475], ["P", 0.1138, 0.878, 0.0488], ["P", 0.3818, 0.6194, 0.0514], ["P", 0.6137, 0.3903, 0.0469], ["P", 0.885, 0.1123, 0.0477], ["P", 0.6175, 0.8786, 0.0423], ["P", 0.8844, 0.6187, 0.0412], ["Ga", 0.0197, 0.2207, 0.0081], ["In", 0.2583, 0.9744, 0.998], ["Ga", 0.0062, 0.7545, 0.0011], ["In", 0.2385, 0.5218, 0.0008], ["Ga", 0.4808, 0.2685, 0.0119], ["In", 0.7903, 0.9608, 0.9962], ["Ga", 0.4859, 0.7482, 0.0069], ["In", 0.7371, 0.5137, 0.9911], ["O", 0.7466, 0.3523, 0.9613], ["O", 0.9673, 0.4319, 0.8891], ["O", 0.7639, 0.084, 0.9488], ["Ti", 0.1498, 0.5104, 0.7041], ["Ti", 0.8911, 0.3138, 0.541], ["O", 0.5853, 0.7804, 0.5014], ["O", 0.7377, 0.8792, 0.652], ["O", 0.3157, 0.4988, 0.6406], ["O", 0.5006, 0.2368, 0.5498], ["Ti", 0.3659, 0.9122, 0.6464], ["O", 0.2165, 0.6664, 0.5827], ["O", 0.9753, 0.8269, 0.6671], ["O", 0.7732, 0.4964, 0.7565], ["O", 0.7387, 0.4381, 0.846], ["O", 0.2383, 0.4518, 0.7535], ["O", 0.8847, 0.8964, 0.4849], ["O", 0.522, 0.8931, 0.8144], ["Ti", 0.3676, 0.9335, 0.8064], ["Ti", 0.2823, 0.6778, 0.8403], ["O", 0.7542, 0.2272, 0.5306], ["Ti", 0.7796, 0.2272, 0.9299], ["Ti", 0.2746, 0.6536, 0.6436], ["O", 0.8772, 0.4391, 0.5721], ["O", 0.9932, 0.8584, 0.8131], ["O", 0.1313, 0.3792, 0.6712], ["O", 0.3425, 0.4512, 0.5559], ["Al", 0.0491, 0.2216, 0.7679], ["O", 0.6395, 0.788, 0.8884], ["Ti", 0.6144, 0.6386, 0.539], ["Al", 0.2555, 0.2417, 0.9605], ["Ti", 0.4814, 0.8494, 0.5398], ["Ti", 0.2497, 0.7498, 0.932], ["O", 0.8531, 0.7362, 0.74], ["Ti", 0.7105, 0.3678, 0.784], ["O", 0.1417, 0.7272, 0.8841], ["Ti", 0.6116, 0.6471, 0.9136], ["Ti", 0.3146, 0.1257, 0.7246], ["O", 0.8856, 0.2092, 0.879], ["O", 0.9927, 0.0951, 0.7986], ["O", 0.1882, 0.1661, 0.7525], ["O", 0.3031, 0.0391, 0.8431], ["O", 0.3519, 0.3426, 0.9843], ["O", 0.1691, 0.0217, 0.5726], ["Ti", 0.1525, 0.4668, 0.8009], ["Ti", 0.4056, 0.6038, 0.7439], ["Ti", 0.5896, 0.7859, 0.6428], ["O", 0.3849, 0.9298, 0.5891], ["Ti", 0.222, 0.8803, 0.5691], ["O", 0.1215, 0.9237, 0.7344], ["O", 0.3945, 0.9748, 0.7498], ["O", 0.2089, 0.8412, 0.6345], ["O", 0.0374, 0.0473, 0.5049], ["Al", 0.7775, 0.0025, 0.616], ["O", 0.2057, 0.9191, 0.9309], ["O", 0.0412, 0.063, 0.6619], ["Al", 0.1222, 0.1404, 0.5403], ["Ti", 0.7042, 0.2612, 0.6724], ["O", 0.2685, 0.8144, 0.8092], ["O", 0.0228, 0.5274, 0.7404], ["O", 0.8941, 0.6452, 0.8511], ["Ti", 0.8755, 0.5849, 0.7277], ["O", 0.7725, 0.6679, 0.5168], ["O", 0.9525, 0.2354, 0.7249], ["O", 0.9002, 0.8387, 0.9709], ["O", 0.4343, 0.3216, 0.8904], ["O", 0.5264, 0.5306, 0.8864], ["O", 0.1222, 0.6279, 0.8095], ["O", 0.1082, 0.62, 0.6594], ["O", 0.9577, 0.2589, 0.9535], ["Ti", 0.0269, 0.2913, 0.9024], ["Ti", 0.3165, 0.4371, 0.9026], ["O", 0.74, 0.3976, 0.6502], ["O", 0.8844, 0.963, 0.5797], ["O", 0.0191, 0.2394, 0.5586], ["O", 0.0641, 0.3376, 0.8057], ["O", 0.506, 0.998, 0.5144], ["Ti", 0.5846, 0.3893, 0.8636], ["O", 0.2797, 0.022, 0.6764], ["O", 0.3828, 0.6096, 0.8025], ["O", 0.6733, 0.9032, 0.7375], ["Al", 0.9616, 0.9288, 0.5349], ["O", 0.1889, 0.3421, 0.9229], ["O", 0.5536, 0.2491, 0.6621], ["O", 0.4413, 0.1981, 0.7517], ["O", 0.9653, 0.6671, 0.5859], ["O", 0.238, 0.2069, 0.5117], ["O", 0.8663, 0.5969, 0.6663], ["O", 0.2078, 0.624, 0.5048], ["Al", 0.9782, 0.6891, 0.6416], ["O", 0.4107, 0.7426, 0.6429], ["O", 0.7149, 0.5839, 0.5849], ["O", 0.5822, 0.5193, 0.5038], ["Ti", 0.3558, 0.3016, 0.5426], ["Ti", 0.0238, 0.7259, 0.8415], ["Al", 0.5211, 0.8852, 0.7337], ["Ti", 0.1067, 0.9292, 0.6764], ["O", 0.5827, 0.6525, 0.9717], ["O", 0.3616, 0.8152, 0.9762], ["O", 0.1098, 0.1461, 0.8865], ["O", 0.6446, 0.2469, 0.8891], ["O", 0.3165, 0.851, 0.5174], ["O", 0.2706, 0.2567, 0.5936], ["O", 0.801, 0.1219, 0.6577], ["O", 0.3327, 0.1355, 0.9286], ["Ti", 0.8538, 0.1239, 0.8305], ["Ti", 0.4897, 0.3102, 0.7152], ["O", 0.662, 0.2979, 0.7296], ["O", 0.51, 0.915, 0.6757], ["O", 0.4459, 0.6737, 0.548], ["O", 0.7887, 0.2341, 0.7981], ["O", 0.3633, 0.7303, 0.888], ["Ti", 0.6221, 0.9261, 0.8593], ["Ti", 0.5026, 0.1729, 0.9128], ["O", 0.1399, 0.6833, 0.9751], ["O", 0.4762, 0.4685, 0.7238], ["O", 0.5916, 0.8009, 0.5851], ["O", 0.1577, 0.1494, 0.9875], ["O", 0.9873, 0.5768, 0.5136], ["O", 0.2762, 0.6351, 0.7072], ["Al", 0.0865, 0.6654, 0.5447], ["Al", 0.8442, 0.5192, 0.877], ["Ti", 0.2266, 0.049, 0.8942], ["O", 0.0812, 0.8235, 0.5392], ["O", 0.6406, 0.1214, 0.4737], ["Al", 0.0101, 0.9559, 0.7708], ["O", 0.5361, 0.026, 0.8911], ["O", 0.5464, 0.1869, 0.9661], ["O", 0.3391, 0.2626, 0.6862], ["O", 0.4857, 0.736, 0.7368], ["Al", 0.8602, 0.5859, 0.5539], ["O", 0.7563, 0.0017, 0.8409], ["Al", 0.7329, 0.5467, 0.6392], ["Ti", 0.8037, 0.8674, 0.7096], ["Ti", 0.2658, 0.3428, 0.6421], ["O", 0.754, 0.5724, 0.921], ["Al", 0.3155, 0.596, 0.5455], ["O", 0.3049, 0.5618, 0.9388], ["Al", 0.9266, 0.116, 0.6931], ["O", 0.6573, 0.0589, 0.5865], ["O", 0.8965, 0.9904, 0.7299], ["O", 0.5603, 0.3648, 0.8072], ["Ti", 0.6146, 0.1312, 0.5383], ["O", 0.3871, 0.3632, 0.4795], ["O", 0.6361, 0.6492, 0.663], ["O", 0.8936, 0.3694, 0.4822], ["O", 0.2512, 0.4829, 0.8527]]}, "structure_after_r2scan": {"lattice_angstrom": [[11.355, 0.0, 0.0], [0.0, 11.355, 0.0], [0.0, 0.0, 30.907]], "sites_fractional": [["Ga", 0.9849, 0.9943, 0.4524], ["In", 0.2609, 0.2657, 0.4486], ["Ga", 0.9746, 0.4995, 0.4616], ["In", 0.2561, 0.7557, 0.4627], ["Ga", 0.5263, 0.0212, 0.4539], ["In", 0.7535, 0.2563, 0.4578], ["Ga", 0.4909, 0.475, 0.4587], ["In", 0.7588, 0.7767, 0.4641], ["P", 0.1076, 0.3871, 0.4141], ["P", 0.3875, 0.1226, 0.4103], ["P", 0.1153, 0.8686, 0.4145], ["P", 0.3941, 0.6307, 0.417], ["P", 0.6153, 0.3729, 0.411], ["P", 0.8885, 0.1335, 0.4107], ["P", 0.6188, 0.876, 0.4115], ["P", 0.8789, 0.6343, 0.4147], ["Ga", 0.0043, 0.2556, 0.3664], ["In", 0.2476, 0.9959, 0.367], ["Ga", 0.9988, 0.7463, 0.3673], ["In", 0.2542, 0.508, 0.3692], ["Ga", 0.5018, 0.2495, 0.3656], ["In", 0.7525, 0.0035, 0.3667], ["Ga", 0.5027, 0.7505, 0.3674], ["In", 0.7515, 0.504, 0.3678], ["P", 0.1144, 0.125, 0.3215], ["P", 0.3856, 0.375, 0.3215], ["P", 0.1144, 0.625, 0.3215], ["P", 0.3856, 0.875, 0.3215], ["P", 0.6144, 0.125, 0.3215], ["P", 0.8856, 0.375, 0.3215], ["P", 0.6144, 0.625, 0.3215], ["P", 0.8856, 0.875, 0.3215], ["Ga", 0.0, 0.0, 0.2755], ["In", 0.25, 0.25, 0.2755], ["Ga", 0.0, 0.5, 0.2755], ["In", 0.25, 0.75, 0.2755], ["Ga", 0.5, 0.0, 0.2755], ["In", 0.75, 0.25, 0.2755], ["Ga", 0.5, 0.5, 0.2755], ["In", 0.75, 0.75, 0.2755], ["P", 0.1144, 0.375, 0.2296], ["P", 0.3856, 0.125, 0.2296], ["P", 0.1144, 0.875, 0.2296], ["P", 0.3856, 0.625, 0.2296], ["P", 0.6144, 0.375, 0.2296], ["P", 0.8856, 0.125, 0.2296], ["P", 0.6144, 0.875, 0.2296], ["P", 0.8856, 0.625, 0.2296], ["Ga", 0.0, 0.25, 0.1837], ["In", 0.25, 0.0, 0.1837], ["Ga", 0.0, 0.75, 0.1837], ["In", 0.25, 0.5, 0.1837], ["Ga", 0.5, 0.25, 0.1837], ["In", 0.75, 0.0, 0.1837], ["Ga", 0.5, 0.75, 0.1837], ["In", 0.75, 0.5, 0.1837], ["P", 0.1144, 0.125, 0.1378], ["P", 0.3856, 0.375, 0.1378], ["P", 0.1144, 0.625, 0.1378], ["P", 0.3856, 0.875, 0.1378], ["P", 0.6144, 0.125, 0.1378], ["P", 0.8856, 0.375, 0.1378], ["P", 0.6144, 0.625, 0.1378], ["P", 0.8856, 0.875, 0.1378], ["Ga", 0.0011, 0.0003, 0.0941], ["In", 0.2477, 0.2502, 0.0905], ["Ga", 0.9944, 0.5012, 0.0918], ["In", 0.2478, 0.7523, 0.0931], ["Ga", 0.5052, 0.9971, 0.092], ["In", 0.748, 0.252, 0.0901], ["Ga", 0.4989, 0.5005, 0.095], ["In", 0.7495, 0.7487, 0.0892], ["P", 0.1078, 0.3816, 0.0449], ["P", 0.3824, 0.1106, 0.0477], ["P", 0.1135, 0.8786, 0.0486], ["P", 0.381, 0.6189, 0.0508], ["P", 0.6128, 0.3906, 0.0475], ["P", 0.8824, 0.1118, 0.0475], ["P", 0.6163, 0.8786, 0.0417], ["P", 0.8852, 0.6197, 0.042], ["Ga", 0.018, 0.2194, 0.008], ["In", 0.2578, 0.9736, 0.9976], ["Ga", 0.0058, 0.7551, 0.0012], ["In", 0.2377, 0.5207, 0.0006], ["Ga", 0.4776, 0.2699, 0.0133], ["In", 0.7887, 0.961, 0.9954], ["Ga", 0.4852, 0.7468, 0.0061], ["In", 0.7384, 0.513, 0.9928], ["O", 0.7485, 0.3512, 0.9632], ["O", 0.9703, 0.4305, 0.8886], ["O", 0.7593, 0.0848, 0.9481], ["Ti", 0.1511, 0.5094, 0.7029], ["Ti", 0.8875, 0.3139, 0.5412], ["O", 0.5899, 0.7846, 0.5027], ["O", 0.7359, 0.8781, 0.6519], ["O", 0.3058, 0.4965, 0.6444], ["O", 0.4955, 0.2352, 0.5508], ["Ti", 0.3644, 0.91, 0.6462], ["O", 0.2158, 0.6597, 0.5835], ["O", 0.9737, 0.8269, 0.6668], ["O", 0.7741, 0.4968, 0.7558], ["O", 0.7436, 0.4374, 0.8455], ["O", 0.2355, 0.452, 0.7528], ["O", 0.8846, 0.8975, 0.4858], ["O", 0.52, 0.8908, 0.8197], ["Ti", 0.3706, 0.9364, 0.8071], ["Ti", 0.2758, 0.681, 0.8388], ["O", 0.7498, 0.2275, 0.5318], ["Ti", 0.7769, 0.2288, 0.93], ["Ti", 0.2709, 0.6547, 0.6437], ["O", 0.8751, 0.4384, 0.5731], ["O", 0.987, 0.8636, 0.8133], ["O", 0.1244, 0.3754, 0.6718], ["O", 0.3538, 0.4543, 0.5598], ["Al", 0.0432, 0.2236, 0.7655], ["O", 0.6485, 0.8035, 0.8955], ["Ti", 0.6152, 0.6418, 0.5392], ["Al", 0.2529, 0.2426, 0.9617], ["Ti", 0.4806, 0.8509, 0.5394], ["Ti", 0.246, 0.7503, 0.9315], ["O", 0.853, 0.7361, 0.74], ["Ti", 0.7094, 0.37, 0.7845], ["O", 0.1354, 0.7319, 0.8839], ["Ti", 0.63, 0.655, 0.916], ["Ti", 0.3124, 0.128, 0.724], ["O", 0.8814, 0.2104, 0.8784], ["O", 0.9903, 0.0973, 0.7968], ["O", 0.1832, 0.168, 0.7504], ["O", 0.3079, 0.0451, 0.843], ["O", 0.3465, 0.3431, 0.9869], ["O", 0.1705, 0.0255, 0.5734], ["Ti", 0.1409, 0.4717, 0.7978], ["Ti", 0.4025, 0.6067, 0.7435], ["Ti", 0.5881, 0.7827, 0.6426], ["O", 0.3855, 0.9287, 0.5894], ["Ti", 0.2217, 0.8845, 0.5684], ["O", 0.1193, 0.9206, 0.7343], ["O", 0.4006, 0.9789, 0.7505], ["O", 0.2078, 0.8397, 0.6342], ["O", 0.0391, 0.0466, 0.5059], ["Al", 0.7736, 0.0007, 0.6153], ["O", 0.2079, 0.9223, 0.9301], ["O", 0.0428, 0.0634, 0.662], ["Al", 0.1221, 0.1435, 0.5406], ["Ti", 0.7034, 0.2608, 0.6736], ["O", 0.2667, 0.8207, 0.8096], ["O", 0.0245, 0.5281, 0.7407], ["O", 0.893, 0.6439, 0.8495], ["Ti", 0.8763, 0.5853, 0.7273], ["O", 0.7728, 0.6673, 0.517], ["O", 0.9443, 0.2352, 0.7231], ["O", 0.8988, 0.838, 0.971], ["O", 0.4326, 0.3392, 0.8905], ["O", 0.5476, 0.5487, 0.8843], ["O", 0.1185, 0.6364, 0.8075], ["O", 0.1053, 0.6216, 0.6599], ["O", 0.9556, 0.2554, 0.9532], ["Ti", 0.0236, 0.2874, 0.9021], ["Ti", 0.3006, 0.4372, 0.9008], ["O", 0.7399, 0.3979, 0.6521], ["O", 0.8853, 0.9629, 0.5809], ["O", 0.0162, 0.2402, 0.5584], ["O", 0.0553, 0.3408, 0.8027], ["O", 0.5015, 0.999, 0.5139], ["Ti", 0.5852, 0.4016, 0.8635], ["O", 0.2804, 0.0192, 0.6773], ["O", 0.3767, 0.6101, 0.8017], ["O", 0.6719, 0.9026, 0.7375], ["Al", 0.9614, 0.9293, 0.5355], ["O", 0.1827, 0.3403, 0.9242], ["O", 0.5533, 0.2495, 0.6623], ["O", 0.4356, 0.2044, 0.7522], ["O", 0.965, 0.6665, 0.586], ["O", 0.2362, 0.2113, 0.5116], ["O", 0.8655, 0.5974, 0.6661], ["O", 0.2086, 0.6237, 0.5055], ["Al", 0.9761, 0.6895, 0.6413], ["O", 0.4099, 0.7402, 0.6432], ["O", 0.7147, 0.5844, 0.5854], ["O", 0.5816, 0.5227, 0.5041], ["Ti", 0.3549, 0.306, 0.5424], ["Ti", 0.0199, 0.7299, 0.8408], ["Al", 0.5203, 0.887, 0.7318], ["Ti", 0.1047, 0.9276, 0.6764], ["O", 0.5887, 0.6505, 0.9729], ["O", 0.3607, 0.8137, 0.975], ["O", 0.1077, 0.1453, 0.885], ["O", 0.6412, 0.2584, 0.8898], ["O", 0.3144, 0.8547, 0.5173], ["O", 0.2607, 0.2605, 0.5922], ["O", 0.7974, 0.1199, 0.6567], ["O", 0.3303, 0.1436, 0.9274], ["Ti", 0.8525, 0.1247, 0.8298], ["Ti", 0.4873, 0.3126, 0.7147], ["O", 0.657, 0.3001, 0.7301], ["O", 0.5099, 0.9145, 0.6746], ["O", 0.4436, 0.6787, 0.5464], ["O", 0.7824, 0.2321, 0.7978], ["O", 0.3559, 0.727, 0.8871], ["Ti", 0.6213, 0.933, 0.8627], ["Ti", 0.4999, 0.1851, 0.9126], ["O", 0.1387, 0.6834, 0.9747], ["O", 0.4723, 0.4706, 0.7232], ["O", 0.5919, 0.7964, 0.5853], ["O", 0.1559, 0.1476, 0.9876], ["O", 0.9877, 0.5751, 0.5143], ["O", 0.2723, 0.6401, 0.7078], ["Al", 0.0869, 0.6642, 0.5449], ["Al", 0.8486, 0.5182, 0.8767], ["Ti", 0.2278, 0.0519, 0.8934], ["O", 0.0812, 0.8234, 0.5406], ["O", 0.6387, 0.1218, 0.4744], ["Al", 0.0069, 0.9566, 0.77], ["O", 0.535, 0.0375, 0.8921], ["O", 0.5427, 0.1941, 0.9659], ["O", 0.3371, 0.2601, 0.6847], ["O", 0.4833, 0.739, 0.7372], ["Al", 0.8602, 0.5846, 0.5539], ["O", 0.7536, 0.0051, 0.8412], ["Al", 0.7323, 0.546, 0.6395], ["Ti", 0.8013, 0.8663, 0.7091], ["Ti", 0.258, 0.3406, 0.6417], ["O", 0.7688, 0.5742, 0.9228], ["Al", 0.3171, 0.595, 0.5455], ["O", 0.2997, 0.5594, 0.9376], ["Al", 0.9238, 0.1149, 0.6912], ["O", 0.6527, 0.052, 0.5853], ["O", 0.8947, 0.9897, 0.7285], ["O", 0.5601, 0.3751, 0.807], ["Ti", 0.6107, 0.1308, 0.5381], ["O", 0.3821, 0.3708, 0.4809], ["O", 0.6363, 0.6477, 0.6643], ["O", 0.8899, 0.3708, 0.4831], ["O", 0.2367, 0.4862, 0.851]]}, "definitions": "The barrier for holes is the channel's valence edge less the insulator's, and that for electrons is the insulator's conduction edge less the channel's. By our own rule, the glass's valence edge passes over one filled level for every 20 anions, which in oxides usually puts it 0.2 to 0.7 eV under the highest, and with nitrogen can put it further. Its conduction edge passes over up to as many empty levels that are spread over fewer than ten atoms.", "run_times": ["r²SCAN and HSE06 on the channel's crystal in our DFT code (8 atoms): 85 s on 16 vCPUs (Intel Xeon).", "melt, quench and vibrations of the glass with PET-MAD, 6 runs (114 atoms): 1,011 to 3,259 s each on 4 vCPUs (AMD EPYC, Intel Xeon).", "r²SCAN relaxation of the glass in our DFT code, 6 runs (114 atoms): 155 to 1,145 s each on 16 vCPUs (AMD EPYC, Intel Xeon).", "levels of the glass in our DFT code, once with HSE06 and twice with dielectric-dependent PBE0, 6 runs (114 atoms): 428 to 789 s each on 16 vCPUs (AMD EPYC, Intel Xeon).", "melt and quench of the insulator on the channel with PET-MAD, 10 runs (234 atoms): 508 to 1,256 s each on 16 vCPUs (AMD EPYC, Intel Xeon).", "r²SCAN relaxation of the stack in our DFT code, 10 runs (234 atoms): 165 to 894 s each on 16 vCPUs (AMD EPYC, Intel Xeon)."]}